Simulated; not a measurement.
{"what": "Modifying a surface, as before an etch: added N, on bare Ru(10-10)", "coverage": "2 N atoms in the cell, which is 2.2 per nm², or 1/4 for each (1×1) cell of the unreconstructed face", "series": "The coverage changes, through 1, 2, 4, 6, 8, 12 and 16 in the cell.", "method": "Plane-wave PAW DFT in our DFT code, with a smooth cutoff centred on 570 eV, a shifted 3×4 mesh, a dipole correction, and Gaussian smearing of 0.2 eV, extrapolated to zero. Slabs and gases were relaxed in r²SCAN+rVV10. RPBE and rev-vdW-DF2 are single points on the r²SCAN+rVV10 structures and lattice, and of those only rev-vdW-DF2 has dispersion. The cell keeps the untreated lattice, so a modified layer can be strained. Energies have no zero-point, thermal or spin–orbit terms, and none is a barrier. Each slab's energy had a search for lower electronic states, spin-polarised ones included. Each gas is the lowest of a few shapes, in each functional's own lowest spin, which needn't be the measured ground state.", "starting_surface": "Ru₆₄, over 91.7 Å². The slab was cut from the bulk crystal, with 8 atomic layers. The lowest 2 are held at the bulk's places.", "search": "Basin hopping with short anneals, on the learned potentials PET-MAD-XS and PET-MAD-S (1.6), which have no spin, tried 7,412 structures, with the added atoms on the surface, in its bonds and beneath it. The lowest structures with other added elements were also tried here, first on a learned potential. The surface's own atoms could move, but none was added or lost. A structure didn't count if a molecule had come off, if two like added atoms had bonded, if one lay among the held atoms, or if it stood over 6 Å above the starting top. DFT calculated 13 of them and relaxed 9, with PET-MAD-S choosing the optimiser's steps. 3 others went uncalculated, for want of time. The lowest in this cell needn't be the real surface's form, nor one that it can reach.", "known_errors": "This kind's check against measurements passed for structures, and missed for energies and levels. In r²SCAN+rVV10, 25 bond lengths of adatoms on metals, Si and Ge were off by a mean 1.3% (0.03 Å), and the commonest site was right in all 30 layers, though for I on Ni(100) the lowest structure was a rebuilt one, and not the measured overlayer. It overbound H, O, Cl and I on metals by a mean 12% of the bond to the free atom (0.41 eV in 14 cases, against a mark of 8%), and by 28% in the four with a halogen. On those 14, rev-vdW-DF2 erred by 12% and RPBE by 5%. They take the lowest calculated coverage, which can be below the measured one. In r²SCAN+rVV10, eight changes of a work function, ionisation energy or electron affinity were off by a mean 38% (0.51 eV, against a mark of 25%), and 11 of 12 measured signs were right. The largest error was 87% (2.6 eV), for O on diamond, where the search found a rebuilt layer that the real surface needn't have. Against nine measured enthalpies of reactions among main-group gases, the bare electronic energies were off by a mean 2% (0.16 eV) in r²SCAN+rVV10, 8% in RPBE, 5% in rev-vdW-DF2 and 2% in HSE06. Against four of tungsten's fluorides, which also lack spin–orbit coupling, r²SCAN+rVV10 overbound by a mean 7% (0.9 eV). Removal energies haven't been checked against measurements, and aren't etch rates. They can jump by several eV between coverages, with how well the hole heals. Of about 1,600 whose remaining atoms another calculation also reached, a fifth were over 10% lower with the rest in its lowest known form. RPBE's removal energies can be far below the others'. In one test each on Si, TiN and HfO₂, relaxing the slabs in RPBE at its own volume raised them by 1, 5 and 19% (up to 0.65 eV), which closed under a fifth of that difference. A second search, twice as hard and from another seed, ended over 0.05 eV a cell above or below the first in 3 of 78 plain overlayers, and in 33 of 76 rebuilt layers. Those 33 differed by a median 3% of the mean reaction energy (0.04 eV), and four by over 10%. On the same structures and one k-point, VASP differed from our DFT code by a mean 0.7% in both 173 reaction energies (0.01 eV) and 100 removal energies (0.03 eV).", "doubts": ["Some of these results are doubtful; see the notes after them."], "lowest_structure_in_r²SCAN+rVV10": "The added atoms lie on the surface, and break none of its back bonds.", "reaction_energies_eV (negative is downhill)": [{"reaction": "1/2 N₂(g) → N(surface)", "mean_from_the_starting_surface": {"r²SCAN+rVV10": -0.8, "RPBE": -0.31, "rev-vdW-DF2": -0.77}, "methods_on_its_sign": "they agree", "mean_from_1_to_2_in_the_cell": {"r²SCAN+rVV10": -0.83, "RPBE": -0.33, "rev-vdW-DF2": -0.79}}, {"reaction": "N(g) → N(surface)", "mean_from_the_starting_surface": {"r²SCAN+rVV10": -5.59, "RPBE": -5.37, "rev-vdW-DF2": -5.93}, "methods_on_its_sign": "they agree"}, {"reaction": "NH₃(g) → N(surface) + 3/2 H₂(g)", "mean_from_the_starting_surface": {"r²SCAN+rVV10": 0.2, "RPBE": 0.49, "rev-vdW-DF2": 0.07}, "methods_on_its_sign": "they agree"}], "taking_off_an_atom": {"about": "The energy to take one atom of the surface into the gas, alone or with ligands from within 5 Å. PET-MAD-S ranked up to 12 unlike atoms that have enough within that reach, mostly with only their own and the nearest others, and DFT relaxed what the easiest of those left behind. That had no further search, so each value is an upper bound on its reaction's energy in this cell. A lone atom was taken from a modified site. Bonds and moves are net changes, since a like atom can drop into the hole. Only these products were tried.", "from_this_surface": [{"leaves_as": "Ru(g)", "its_unpaired_electrons_in_r²SCAN+rVV10": 4, "energy_eV": {"r²SCAN+rVV10": 8.0, "RPBE": 6.94, "rev-vdW-DF2": 8.37}, "methods_on_the_sign": "they agree", "bonds_cut": {"Ru–Ru": 10, "Ru–N": 1}, "net_bonds_gained_by_the_rest": {"Ru–N": 1}, "atoms_tried": 3, "largest_move_of_the_rest_Å": 1.67, "doubts": ["Some of these results are doubtful; see the notes after them."], "notes_on_the_results": {"doubts": ["It's magnetic in r²SCAN+rVV10 (10.6 μB over all atoms) but hardly or not at all in RPBE, so that may be r²SCAN's known excess of magnetism."]}}], "from_the_starting_surface": [{"leaves_as": "Ru(g)", "its_unpaired_electrons_in_r²SCAN+rVV10": 4, "energy_eV": {"r²SCAN+rVV10": 7.91, "RPBE": 6.92, "rev-vdW-DF2": 8.22}, "methods_on_the_sign": "they agree", "bonds_cut": {"Ru–Ru": 8}, "atoms_tried": 3, "largest_move_of_the_rest_Å": 0.07, "doubts": ["Some of these results are doubtful; see the notes after them."], "notes_on_the_results": {"doubts": ["It's magnetic in r²SCAN+rVV10 (13.0 μB over all atoms) but hardly or not at all in RPBE, so that may be r²SCAN's known excess of magnetism.", "In r²SCAN+rVV10 the program warned of: unconfirmed state.", "In RPBE the program warned of: unconfirmed state.", "In rev-vdW-DF2 the program warned of: unconfirmed state."]}}]}, "the_modified_layer": {"about": "All in r²SCAN+rVV10, as means over each group. For the surface's own atoms, two numbers are the values before and after the modification. Bonds are judged by distance. A back bond joins two of the starting surface's atoms, other than H and terminal groups, and counts as broken once it's 25% longer or another atom has gone into it. ICOHP (more negative for a stronger covalent bond, and not a bond energy) and the bond order ICOBI come from our DFT code's own, still provisional projection, and compare only between bonds of the same elements. Bader's charges are left out where their basins are in doubt. Löwdin's depend on the projection, and show only trends.", "added_atoms": [{"atoms": "2 N, bonded to 3 Ru", "height_over_those_Å": 1.08, "Bader_charge_e": -0.89, "Löwdin_charge_e": -0.61, "N–Ru": {"length_Å": 1.927, "range_Å": [1.9, 1.97], "ICOHP_eV": -4.96, "ICOBI": 0.76}}], "lowest_and_highest_added_atom_over_the_starting_top_Å": [0.91, 0.91], "mean_distance_to_the_nearest_like_added_atom_Å": {"N": 3.62}, "the_surface's_atoms": [{"atoms": "6 Ru, bonded to 1 N of the added atoms", "rise_Å": 0.05, "Bader_charge_e": [-0.04, 0.27], "change_of_Löwdin_charge_e": 0.2, "size_of_the_Hirshfeld_moment_μB": [0.5, 0.17], "back_bonds_an_atom": {"before": 8.7, "kept": 8.7}, "kept_back_bonds": {"to": "Ru", "length_Å": [2.633, 2.668], "ICOHP_eV": [-1.61, -1.39], "ICOBI": [0.367, 0.31]}}], "broken_back_bonds_in_the_cell": 0, "the_cell's_net_and_summed_absolute_moments_μB": {"before": [-0.0, 13.8], "after": [-0.36, 11.8], "note": "6.7 of that last sum lies on the held atoms at the slab's back, and not in the modified layer."}}, "levels_eV": {"work_function_before_and_after": {"r²SCAN+rVV10": [4.86, 5.15], "RPBE": [4.57, 4.87], "rev-vdW-DF2": [5.01, 5.31]}, "its_change": {"r²SCAN+rVV10": 0.29, "RPBE": 0.31, "rev-vdW-DF2": 0.3}}, "other_structures": {"others_that_r²SCAN+rVV10_relaxed_to_within_0.01_to_0.2_eV_a_cell": 6, "some_with_other_sites_or_bonds (which needn't be the next lowest)": [{"r²SCAN+rVV10_energy_above_this_one_eV_a_cell": 0.04, "added_atoms": "2 N bonded to 4 Ru. Broken bonds of the surface's own: 0."}]}, "structure": {"about": "Relaxed in r²SCAN+rVV10, in Cartesian Å, and without its 32 deepest atoms.", "cell": [[10.788, 0.0, 0.0], [0.0, 8.504, 0.0], [0.0, 0.0, 27.0]], "added": ["N 4.06 8.35 10.54", "N 6.73 2.28 10.54"], "others": ["Ru 2.59 7.44 9.71", "Ru 8.19 3.19 9.71", "Ru 5.46 7.41 9.69", "Ru 5.32 3.22 9.69", "Ru 8.09 7.41 9.64", "Ru 2.70 3.22 9.64", "Ru 0.02 7.45 9.64", "Ru 10.77 3.18 9.64", "Ru 4.01 1.05 8.99", "Ru 6.78 1.08 8.99", "Ru 9.46 5.32 8.96", "Ru 1.33 5.31 8.96", "Ru 4.02 5.31 8.95", "Ru 6.77 5.32 8.95", "Ru 9.47 1.03 8.95", "Ru 1.32 1.09 8.95", "Ru 4.04 3.19 7.42", "Ru 6.75 7.44 7.42", "Ru 9.44 3.19 7.42", "Ru 1.35 7.44 7.42", "Ru 1.35 3.19 7.41", "Ru 9.43 7.44 7.40", "Ru 6.74 3.20 7.38", "Ru 4.05 7.43 7.38", "Ru 5.39 1.06 6.69", "Ru 2.70 1.05 6.66", "Ru 8.09 1.07 6.66", "Ru 5.39 5.31 6.65", "Ru 10.79 1.06 6.65", "Ru 2.69 5.32 6.65", "Ru 8.09 5.31 6.65", "Ru 10.79 5.31 6.65"]}, "notes_on_the_results": {"doubts": ["It's magnetic in r²SCAN+rVV10 (11.8 μB over all atoms) but hardly or not at all in RPBE, so that may be r²SCAN's known excess of magnetism.", "Of the starting surface: It's magnetic in r²SCAN+rVV10 (13.8 μB over all atoms) but hardly or not at all in RPBE, so that may be r²SCAN's known excess of magnetism."]}, "run_times": ["r²SCAN+rVV10 relaxation of the starting surface in our DFT code, with other functionals' single points (64 atoms): 5,924 s on 16 vCPUs (AMD EPYC).", "r²SCAN+rVV10 relaxations of a gas in our DFT code, with other functionals' single points, 5 runs (1 to 4 atoms): 29 to 407 s each on 8 vCPUs (AMD EPYC, Intel Xeon).", "relaxations with the treatment undone, on the learned potential PET-MAD-S (1.6): 16 s on 32 vCPUs (AMD EPYC).", "r²SCAN+rVV10 relaxations of the surfaces that products leave behind, in our DFT code, with other functionals' single points, 2 runs (63 to 65 atoms): 2,002 to 6,362 s each on 32 vCPUs (AMD EPYC, Intel Xeon).", "basin hopping on the learned potentials PET-MAD-XS and PET-MAD-S (1.6), 2 runs (66 atoms): 469 to 506 s each on 16 vCPUs (AMD EPYC).", "r²SCAN+rVV10 relaxations of a coverage's candidates in our DFT code, with other functionals' single points (66 atoms): 23,769 s on 32 vCPUs (Intel Xeon).", "relaxations with a learned potential, and not DFT (66 atoms): 1 s on one shared H100."]}